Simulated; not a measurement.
{"formula": "C12H34Gd2N2O26P4", "space_group": "P-1", "property": "orbital make-up of the electronic states", "method": {"name": "r²SCAN+rVV10, with Löwdin's projections of the states", "program": "our DFT code", "known_error": "In our tests on 61 crystals, our DFT code and VASP agreed within 0.05 eV on a centre and 1 point on a share nine times in ten, but another choice of orbitals often changes a share by 10 to 60% of itself, and typically moves a centre by 0.1 eV, or by 0.3 for an early metal's d and 0.7 for a metal's p."}, "notes": ["Our DFT code projects the states on free atoms' orbitals, made orthogonal by Löwdin's method, and our own script averages over energy, so counts and shares are approximate.", "A shell's centre is the mean energy of the middle 80% of its filled states, over all its element's atoms, and its marks are the means around their 10% and 90% points. Its count includes its share of the bonds, so a formally empty shell has one too.", "What a shell has below the lowest energy that is counted, as in the 2s bands of N, O and F, is left out, so its count can be short.", "r²SCAN puts Gd's filled 4f states about 3 eV too high, and its empty ones too low.", "Energies are from the valence-band top, and states are counted down to −12 eV. A shell may have gaps between its marks, so its centre is a mean and needn't be a level. Weight in a distant band can pull a mark far out, and the centre too.", "The shares of the highest filled and the lowest empty state are means over any states that are degenerate with them. Those within 0.3 eV can differ, since a flatter band nearby can outweigh that state.", "The rest of the states lies in shells that aren't named, such as most elements' outer s, or in no orbital, as between the atoms. Most metals' empty p shells aren't projected on, so their neighbours' counts and shares take in part of that weight.", "The d shell of Gd is wide enough to take in part of the neighbours' states, so its weight in the filled states can be too high.", "These states are calculated without spin–orbit coupling, which would split Gd 4f.", "The remaining notes are on the crystal's structure and ground state.", "The gap in r²SCAN+rVV10 is typically 20 to 30% too narrow, by our tests.", "r²SCAN+rVV10 can choose the wrong magnetic order, or give one to a crystal that really has none."], "caution": "The crystal's structure or ground state is in some doubt; see the notes after the results.", "structure": {"cell": {"a": 9.333, "b": 9.57, "c": 9.572, "alpha": 106.84, "beta": 98.37, "gamma": 110.51}, "sites": [["N", "2i", 0.2397, 0.3311, 0.1878], ["H", "2i", 0.0462, 0.1092, 0.1244], ["H", "2i", 0.1074, 0.235, 0.9597], ["H", "2i", 0.1586, 0.1876, 0.3132], ["H", "2i", 0.1714, 0.3897, 0.2341], ["H", "2i", 0.2536, 0.896, 0.909], ["H", "2i", 0.2347, 0.6581, 0.8137], ["H", "2i", 0.3132, 0.2864, 0.9859], ["H", "2i", 0.3267, 0.4714, 0.4896], ["H", "2i", 0.3507, 0.07, 0.6637], ["H", "2i", 0.3831, 0.7929, 0.7979], ["H", "2i", 0.4255, 0.8245, 0.5588], ["H", "2i", 0.4003, 0.3217, 0.4553], ["H", "2i", 0.4352, 0.8229, 0.3951], ["H", "2i", 0.4356, 0.5515, 0.2845], ["H", "2i", 0.473, 0.7202, 0.1254], ["H", "2i", 0.4843, 0.3838, 0.2375], ["H", "2i", 0.494, 0.043, 0.7483], ["Gd", "2i", 0.0891, 0.7257, 0.3176], ["C", "2i", 0.0313, 0.4433, 0.4525], ["C", "2i", 0.0825, 0.0417, 0.5587], ["C", "2i", 0.1681, 0.1689, 0.1976], ["C", "2i", 0.226, 0.3248, 0.0283], ["C", "2i", 0.406, 0.432, 0.2879], ["C", "2i", 0.4184, 0.4387, 0.4493], ["P", "2i", 0.2433, 0.5154, 0.0118], ["P", "2i", 0.2624, 0.0304, 0.1493], ["O", "2i", 0.03, 0.327, 0.4873], ["O", "2i", 0.081, 0.48, 0.3474], ["O", "2i", 0.1063, 0.1582, 0.6734], ["O", "2i", 0.1523, 0.4733, 0.8506], ["O", "2i", 0.1586, 0.8878, 0.1798], ["O", "2i", 0.1815, 0.9833, 0.5269], ["O", "2i", 0.1882, 0.5962, 0.1382], ["O", "2i", 0.2401, 0.9937, 0.9753], ["O", "2i", 0.2704, 0.7585, 0.7951], ["O", "2i", 0.3614, 0.7891, 0.4553], ["O", "2i", 0.4227, 0.6204, 0.0304], ["O", "2i", 0.4361, 0.1043, 0.2378], ["O", "2i", 0.4629, 0.1248, 0.7279]], "relaxed_in": "r²SCAN+rVV10", "starting_structure": "a measured one from the Crystallography Open Database"}, "values": {"filled_shells": {"N 2p": {"electrons_per_atom": 3.1, "centre_eV": -6.46, "lower_mark_eV": -9.8, "upper_mark_eV": -2.7}, "H 1s": {"electrons_per_atom": 0.5, "centre_eV": -5.69, "lower_mark_eV": -9.1, "upper_mark_eV": -2.5}, "Gd 5d": {"electrons_per_atom": 1.1, "centre_eV": -3.79, "lower_mark_eV": -6.9, "upper_mark_eV": -1.1}, "Gd 4f": {"electrons_per_atom": 7.0, "centre_eV": -2.16, "lower_mark_eV": -2.4, "upper_mark_eV": -1.7}, "C 2p": {"electrons_per_atom": 2.7, "centre_eV": -4.87, "lower_mark_eV": -8.9, "upper_mark_eV": -1.9}, "P 3p": {"electrons_per_atom": 1.3, "centre_eV": -5.11, "lower_mark_eV": -8.4, "upper_mark_eV": -2.9}, "O 2p": {"electrons_per_atom": 4.9, "centre_eV": -3.07, "lower_mark_eV": -7.2, "upper_mark_eV": -0.8}}, "shares_within_0.3_eV_of_the_valence_band_top_percent": {"O 2p": 78, "C 2p": 10, "H 1s": 1, "N 2p": 1, "Gd 5d": 1, "Gd 4f": 1, "the rest": 8}, "shares_within_0.3_eV_of_the_conduction_band_bottom_percent": {"C 2p": 45, "O 2p": 45, "Gd 5d": 3, "Gd 4f": 3, "the rest": 4}, "shares_of_the_highest_filled_state_percent": {"O 2p": 81, "C 2p": 9, "Gd 5d": 1, "Gd 4f": 1, "H 1s": 1, "the rest": 8}, "shares_of_the_lowest_empty_state_percent": {"C 2p": 46, "O 2p": 44, "Gd 5d": 4, "Gd 4f": 2, "the rest": 4}, "other_spins_edge_below_the_valence_band_top_eV": 0.01, "other_spins_edge_above_the_conduction_band_bottom_eV": 0.0, "top_and_bottom_have_opposite_spins": true}, "ground_state": {"method": "r²SCAN+rVV10", "program": "our DFT code", "energy_above_hull_meV_per_atom": 134, "magnetic_order": "ferromagnetic", "kind_of_order_is_decided_in_this_method": false}, "notes_on_the_results": {"notes": ["The remaining notes are on the crystal's structure and ground state.", "The magnetic order is undecided, since the lowest states are too close to rank with confidence."]}, "run_times": {"this_property": ["Our DFT code, r²SCAN+rVV10 single point with density of states (80 atoms, 3×3×3 k-mesh, 7×7×7 k-mesh for the density of states, spin-polarised): 9.8 min on 16 vCPUs (AMD EPYC)."]}}